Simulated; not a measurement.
{"formula": "Mg6Ag5Bi", "space_group": "Immm", "property": "electric field gradients and quadrupole couplings", "method": {"name": "r²SCAN", "program": "dft", "known_error": "In our tests on 74 crystals, 83 quadrupole couplings of various elements lay typically 10% from the measured ones, and within 25% four times in five, though small ones can be far off."}, "notes": ["The gradients are for atoms at rest. Vzz is the tensor's principal value of largest size. A coupling is the size of eQVzz/h, for the isotope's tabulated quadrupole moment Q (Stone, IAEA, INDC(NDS)-0833, 2021, and for Bi arXiv:2503.19488). A site's number counts its element's sites in the structure's order. The gradients are calculated with harder PAW data than usual, which can change the gradients at elements other than Bi by about a tenth.", "Spin–orbit coupling is left out, which can move the gradients at and beside Bi. In our tests it moved some heavy elements' by next to nothing, and Bi's in Bi₂Se₃ by over half."], "caution": "Some of these results are doubtful; see the notes after them.", "structure": {"cell": {"a": 4.725, "b": 6.904, "c": 14.258}, "sites": [["Mg", "4g", 0, 0.2249, 0], ["Mg", "8l", 0, 0.261, 0.3259], ["Ag", "2b", 0, 0.5, 0.5], ["Ag", "4i", 0, 0, 0.1671], ["Ag", "4j", 0.5, 0, 0.3334], ["Bi", "2c", 0.5, 0.5, 0]], "relaxed_in": "r²SCAN", "starting_structure": "a calculated one from the Alexandria database"}, "values": {"sites": {"Mg1": {"Vzz_1e21_V_per_m2": -0.42, "asymmetry": 0.74, "isotope": "25Mg", "quadrupole_coupling_size_MHz": 2.01, "highest_NQR_line_MHz": 0.556}, "Mg2": {"Vzz_1e21_V_per_m2": 0.44, "asymmetry": 0.14, "isotope": "25Mg", "quadrupole_coupling_size_MHz": 2.14, "highest_NQR_line_MHz": 0.639}, "Ag1": {"Vzz_1e21_V_per_m2": 6.05, "asymmetry": 0.33}, "Ag2": {"Vzz_1e21_V_per_m2": null}, "Ag3": {"Vzz_1e21_V_per_m2": -2.4, "asymmetry": 0.68}, "Bi": {"Vzz_1e21_V_per_m2": -8.15, "asymmetry": 0.07, "Vzz_axis": "along b", "isotope": "209Bi", "quadrupole_coupling_size_MHz": 83.2, "highest_NQR_line_MHz": 13.9}}}, "ground_state": {"method": "r²SCAN", "program": "dft", "energy_above_hull_meV_per_atom": 67, "magnetic_order": "none"}, "notes_on_the_results": {"notes": ["In 10²¹ V/m², Vzz comes out as +0.32 (asymmetry 0.05) at Ag2. That isn't given as a value, since it changes much with the k-points.", "At Bi, a coarser mesh of k-points changes the gradient by 20%.", "By Löwdin's projections, Bi's p orbital along the axis of Vzz holds 1.53 electrons, and the two across it 1.51 each on average. These counts move charge from anions to cations, so they compare only between sites with like neighbours, and to about 0.03 electron. In our tests an imbalance of under 0.2 electron followed the gradient poorly.", "At Mg1, Mg2, Ag1 and Ag3, a coarser mesh of k-points may change the gradient by up to a quarter, or by 0.04 × 10²¹ V/m² where it is small."]}, "run_times": {"this_property": ["r²SCAN single point with electric field gradients, 2 runs (12 atoms, 800 eV cutoff): 27 s (432 k-points) and 49 s (960 k-points) on 16 vCPUs (AMD EPYC).", "r²SCAN single point (12 atoms, 432 k-points): 17 s on 16 vCPUs (AMD EPYC).", "Together these used 25 vCPU-minutes."]}}